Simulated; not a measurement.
{"material": "amorphous SiO₂/largely crystalline HfO₂ with an oxide layer of 75% Rb and 25% Ti", "family": "dipole layers between amorphous silica and largely crystalline hafnia", "design": {"dopant": "Ti", "codopant": "Rb", "share": 75}, "added_cations_1e14_per_cm2": {"Rb": 5.44, "Ti": 1.81}, "method": "Learned potentials made this structure. NEP89 quenched the two films, and PET-MAD relaxed them, and then, with every mass set to 25 u, melted the middle of the stack at 5000 K, held it at 3200 K for 4.5 ps, cooled it to 1400 K in 9 ps and then to 100 K, and relaxed it. r²SCAN at 500 eV (PAW, Γ point, dipole correction) then relaxed it for up to 12 steps, towards 0.12 eV/Å. Atoms tagged 0 stayed where the potentials put them, and those tagged 2 moved as one body. The undoped stacks' and crystalline oxides' values were calculated beforehand in the DFT code, with the same PAW files. A threshold shift is the vacuum step of a blank, which is the same stack with a layer of HfO₂, less this stack's.", "check_against_measurements": "This method missed its check: for six elements, differences between mean shifts were 0.32 V off, where 0.25 was allowed and predicting no change gives 0.44. That supports a large change's direction, and not its size. The other quantities are unchecked. No measured shift was compared for Rb. Measured with Ti alone, in other stacks: about +0.25 V for 1 nm of its oxide (Maeng et al., Applied Physics Letters 96, 082905, 2010).", "limits": "There is no silicon channel, gate metal or fixed charge, and the layer was put at the interface by hand. The potentials have no explicit long-range electrostatics. PET-MAD's energies favour large dipoles more than r²SCAN's do, so it probably exaggerates differences between layers. The slab's free faces can set its gap. The melt's height is fixed by an assumed volume for each oxide, which the added thickness mostly repeats.", "note": "This is one small glass. Its step scatters from glass to glass by 0.6 to 1.2 V, depending on the layer, so only the mean of many is a prediction. A state's shares are as the DFT code divides it among the atoms, and another division would give other shares.", "zero_of_the_shifts": "The blank only adds HfO₂ to HfO₂, which should shift nothing, yet its vacuum step lies 0.26 ± 0.05 V from that of the stack with no layer, for an unknown cause. So the zero of these shifts is unsure by about that much, and those from the blank were mostly more negative than the measured ones.", "threshold_shift_of_all_cells_V": {"mean": -1.564, "standard_error": 0.106, "cells": 126, "mean_from_the_stack_with_no_layer": -1.302}, "r2SCAN": {"vacuum_step_hafnia_less_silica_eV": -1.894, "slab_gap_eV": 3.321, "highest_filled_state_shares": {"O": 0.94, "Si": 0.05, "Hf": 0.0, "Rb": 0.01, "Ti": 0.0}, "lowest_empty_state_shares": {"O": 0.44, "Si": 0.0, "Hf": 0.55, "Rb": 0.0, "Ti": 0.0}, "threshold_shift_V": 0.393, "largest_force_left_eV_per_angstrom": 1.073, "dopants": {"Rb": {"effective_coordination_number": 5.5, "oxygen_bond_angstrom": 2.916, "share_of_its_oxygens_on_Si": 0.52, "share_of_its_oxygens_on_Hf": 0.52}, "Ti": {"effective_coordination_number": 3.7, "oxygen_bond_angstrom": 1.826, "share_of_its_oxygens_on_Si": 0.33, "share_of_its_oxygens_on_Hf": 0.67}}, "Si_O_Si_bridges": 46, "oxygens_on_one_Si": 5, "O_O_bonds": 0}, "structure_from_the_learned_potentials": {"cell_angstrom": [10.5, 10.5, 29.0], "elements": "O Si O O O O Si O O O Si O O O Si O O Si O Si O Si O O O Si O Si Si O Si Si O O O O Si O O O O O Si O O O O O Si Si Si Si O O O O O O O O Si O O Si Si Si O O Si O Si O O Hf O Hf Hf Hf Hf O Hf O Hf Hf O O Hf O Hf O Hf O Hf O O Hf O O O Hf O Hf O O O O O O O O O O Hf O O O O O O O O O O O Hf Hf Hf O Hf O O Hf O O O O Hf O Hf O Hf O O O Rb Rb Ti Rb O O O Ti O Rb O O Rb Rb O", "tags": "010100001001101001000101011101000010001111011110110101011011111010010011112211221221121212112222111112212221122121222111122212211112121112222121111111111111111", "positions_angstrom": [[2.121, 7.28, 5.064], [6.497, 9.354, 9.588], [10.264, 1.556, 7.798], [5.33, 3.673, 13.54], [2.691, 8.242, 7.553], [8.355, 8.876, 6.618], [4.831, 10.38, 5.947], [0.05, 10.174, 5.838], [6.304, 1.153, 12.46], [6.27, 8.581, 8.186], [0.687, 0.964, 6.575], [2.404, 9.33, 10.539], [1.538, 2.495, 9.679], [10.127, 7.461, 5.435], [1.333, 8.247, 10.963], [0.096, 8.623, 7.85], [5.405, 4.219, 6.213], [5.249, 5.564, 10.037], [1.073, 3.748, 7.403], [0.381, 2.865, 8.558], [3.674, 9.359, 5.369], [9.379, 3.389, 11.038], [3.021, 3.514, 5.54], [6.983, 0.39, 9.878], [0.8, 4.905, 5.08], [6.233, 4.784, 14.384], [6.761, 5.818, 13.225], [4.286, 3.893, 12.324], [0.868, 6.426, 5.647], [5.004, 4.157, 10.863], [1.425, 3.586, 5.828], [3.498, 0.993, 8.17], [4.831, 1.484, 5.473], [4.603, 10.494, 7.54], [8.311, 10.061, 12.074], [6.742, 6.724, 6.456], [9.913, 8.779, 6.388], [4.023, 2.496, 7.772], [3.649, 0.84, 9.758], [1.939, 4.85, 10.731], [8.509, 2.073, 11.238], [6.652, 6.14, 10.614], [6.857, 8.356, 6.7], [3.988, 6.523, 10.448], [1.902, 7.2, 12.092], [9.732, 3.605, 9.454], [7.832, 8.515, 10.05], [1.055, 6.288, 7.266], [2.806, 6.011, 11.437], [7.641, 5.951, 11.875], [1.317, 7.613, 8.156], [8.77, 8.703, 11.325], [0.813, 2.128, 5.425], [1.204, 9.477, 13.588], [2.126, 0.716, 7.317], [3.713, 0.046, 12.368], [3.023, 2.864, 12.035], [6.137, 9.443, 5.704], [10.355, 8.807, 11.15], [1.289, 7.222, 9.695], [3.787, 10.137, 10.835], [0.298, 3.161, 11.86], [3.557, 5.326, 12.713], [5.452, 5.758, 6.827], [7.412, 0.871, 11.42], [3.242, 7.932, 6.035], [4.287, 6.706, 6.22], [5.126, 9.224, 10.489], [4.372, 2.923, 6.229], [5.309, 5.519, 8.433], [1.744, 3.28, 11.092], [8.492, 7.321, 12.176], [4.191, 9.982, 20.393], [8.907, 2.785, 19.303], [2.572, 3.331, 21.915], [4.322, 4.746, 22.401], [7.399, 5.206, 17.019], [0.314, 0.329, 18.579], [4.322, 9.993, 22.415], [6.076, 5.858, 22.121], [6.124, 7.62, 19.853], [9.571, 3.328, 21.919], [0.822, 4.743, 22.401], [2.762, 8.839, 19.462], [5.785, 4.146, 17.866], [2.572, 0.606, 22.119], [9.964, 7.926, 19.99], [4.321, 8.619, 23.886], [2.271, 2.707, 19.822], [7.818, 3.37, 23.874], [3.078, 0.208, 16.776], [2.902, 3.899, 18.362], [9.573, 2.077, 23.503], [2.571, 8.579, 21.931], [4.318, 3.374, 23.872], [0.823, 9.991, 22.415], [2.06, 1.364, 18.251], [0.801, 9.69, 20.284], [3.242, 4.061, 15.589], [2.737, 5.712, 19.416], [8.112, 7.236, 20.078], [7.824, 4.743, 22.405], [0.822, 6.177, 23.932], [8.822, 4.103, 17.855], [4.322, 0.934, 23.931], [6.069, 3.333, 21.917], [6.07, 8.581, 21.931], [9.386, 1.411, 17.8], [7.684, 4.267, 20.267], [0.823, 0.933, 23.933], [0.825, 3.372, 23.872], [6.675, 9.36, 19.066], [2.572, 7.324, 23.51], [3.18, 6.204, 17.503], [7.828, 6.177, 23.935], [9.572, 0.6, 22.124], [6.074, 0.606, 22.121], [1.233, 4.527, 20.23], [0.273, 1.98, 19.897], [7.667, 9.439, 15.826], [1.29, 7.199, 19.557], [9.573, 5.856, 22.117], [9.57, 8.577, 21.93], [4.322, 6.178, 23.93], [5.315, 0.469, 18.971], [7.821, 9.991, 22.417], [6.072, 2.081, 23.502], [6.428, 6.893, 18.021], [5.847, 3.474, 19.775], [7.038, 1.803, 19.358], [4.337, 2.06, 19.913], [2.573, 2.082, 23.501], [4.356, 4.775, 20.348], [2.571, 5.858, 22.116], [4.73, 1.246, 17.259], [4.116, 9.437, 18.054], [7.818, 8.439, 17.401], [7.822, 0.932, 23.936], [9.574, 7.324, 23.51], [0.822, 8.619, 23.886], [6.074, 7.326, 23.512], [4.053, 7.308, 19.878], [7.817, 8.618, 23.888], [9.488, 9.069, 18.45], [6.291, 1.504, 15.166], [5.932, 8.934, 13.579], [2.557, 10.484, 13.892], [9.953, 7.622, 14.518], [3.673, 9.669, 15.1], [8.651, 4.713, 11.638], [8.6, 6.763, 16.634], [4.063, 4.694, 16.898], [1.632, 9.465, 17.699], [0.742, 3.468, 16.367], [1.967, 1.12, 15.235], [7.488, 4.155, 15.192], [2.931, 7.069, 14.932], [9.619, 0.756, 14.546], [5.5, 5.585, 15.589]]}, "structure_after_r2SCAN": {"cell_angstrom": [10.5, 10.5, 29.0], "elements": "O Si O O O O Si O O O Si O O O Si O O Si O Si O Si O O O Si O Si Si O Si Si O O O O Si O O O O O Si O O O O O Si Si Si Si O O O O O O O O Si O O Si Si Si O O Si O Si O O Hf O Hf Hf Hf Hf O Hf O Hf Hf O O Hf O Hf O Hf O Hf O O Hf O O O Hf O Hf O O O O O O O O O O Hf O O O O O O O O O O O Hf Hf Hf O Hf O O Hf O O O O Hf O Hf O Hf O O O Rb Rb Ti Rb O O O Ti O Rb O O Rb Rb O", "tags": "010100001001101001000101011101000010001111011110110101011011111010010011112211221221121212112222111112212221122121222111122212211112121112222121111111111111111", "positions_angstrom": [[2.121, 7.28, 5.064], [6.32, 9.254, 9.636], [10.264, 1.556, 7.798], [5.271, 3.282, 13.256], [2.691, 8.242, 7.553], [8.355, 8.876, 6.618], [4.831, 10.38, 5.947], [0.05, 10.174, 5.838], [6.384, 0.692, 12.563], [6.27, 8.581, 8.186], [0.687, 0.964, 6.575], [2.192, 9.367, 10.362], [1.508, 2.378, 9.627], [10.127, 7.461, 5.435], [1.208, 8.254, 11.121], [0.096, 8.623, 7.85], [5.405, 4.219, 6.213], [5.249, 5.384, 10.016], [1.073, 3.748, 7.403], [0.381, 2.865, 8.558], [3.674, 9.359, 5.369], [9.343, 3.252, 11.06], [3.021, 3.514, 5.54], [6.953, 0.233, 9.92], [0.8, 4.905, 5.08], [6.107, 4.281, 14.24], [6.701, 5.488, 13.306], [4.201, 3.65, 12.114], [0.868, 6.426, 5.647], [4.901, 3.909, 10.656], [1.425, 3.586, 5.828], [3.498, 0.993, 8.17], [4.831, 1.484, 5.473], [4.603, 10.494, 7.54], [8.52, 9.911, 11.961], [6.742, 6.724, 6.456], [9.913, 8.779, 6.388], [4.023, 2.496, 7.772], [3.635, 0.867, 9.759], [1.861, 4.703, 10.646], [8.385, 1.994, 11.26], [6.663, 5.79, 10.692], [6.857, 8.356, 6.7], [4.042, 6.387, 10.433], [1.953, 7.041, 12.054], [9.71, 3.539, 9.49], [7.392, 8.254, 10.328], [1.055, 6.288, 7.266], [2.757, 5.887, 11.284], [7.613, 5.727, 11.986], [1.317, 7.613, 8.156], [8.654, 8.437, 11.308], [0.813, 2.128, 5.425], [0.894, 9.098, 12.631], [2.126, 0.716, 7.317], [3.488, -0.08, 12.329], [2.934, 2.641, 11.925], [6.137, 9.443, 5.704], [10.108, 8.252, 10.774], [1.436, 7.217, 9.707], [3.571, 10.085, 10.743], [0.263, 2.961, 11.846], [3.53, 5.085, 12.538], [5.452, 5.758, 6.827], [7.465, 0.644, 11.443], [3.242, 7.932, 6.035], [4.287, 6.706, 6.22], [4.894, 9.169, 10.423], [4.372, 2.923, 6.229], [5.309, 5.519, 8.433], [1.671, 3.144, 11.038], [8.348, 7.154, 12.332], [3.717, 9.055, 20.107], [8.487, 1.931, 19.074], [2.103, 2.416, 21.649], [3.853, 3.83, 22.135], [7.088, 4.461, 16.902], [-0.173, -0.531, 18.327], [3.853, 9.078, 22.149], [5.608, 4.942, 21.855], [5.621, 6.768, 19.616], [9.102, 2.413, 21.653], [0.353, 3.828, 22.135], [2.268, 7.954, 19.175], [5.444, 3.28, 17.627], [2.103, -0.31, 21.853], [9.475, 7.03, 19.714], [3.852, 7.704, 23.62], [1.838, 1.817, 19.562], [7.349, 2.455, 23.608], [2.546, -0.644, 16.485], [2.489, 2.998, 18.099], [9.104, 1.162, 23.237], [2.102, 7.664, 21.665], [3.85, 2.458, 23.606], [0.354, 9.076, 22.149], [1.635, 0.432, 18.043], [0.361, 8.786, 20.01], [3.099, 3.116, 15.335], [2.266, 4.821, 19.144], [7.619, 6.369, 19.835], [7.355, 3.828, 22.139], [0.353, 5.262, 23.666], [8.523, 3.326, 17.708], [3.854, 0.019, 23.666], [5.6, 2.418, 21.651], [5.601, 7.666, 21.666], [8.944, 0.607, 17.542], [7.217, 3.39, 20.018], [0.354, 0.018, 23.667], [0.356, 2.457, 23.606], [6.175, 8.522, 18.855], [2.104, 6.409, 23.244], [2.715, 5.291, 17.234], [7.359, 5.262, 23.669], [9.103, -0.315, 21.858], [5.605, -0.309, 21.855], [0.775, 3.622, 19.955], [-0.169, 1.086, 19.659], [7.236, 8.727, 15.658], [0.809, 6.312, 19.24], [9.104, 4.94, 21.851], [9.101, 7.662, 21.664], [3.853, 5.263, 23.664], [4.812, -0.4, 18.697], [7.352, 9.076, 22.151], [5.604, 1.166, 23.236], [5.963, 6.086, 17.784], [5.405, 2.583, 19.522], [6.565, 0.928, 19.065], [3.887, 1.164, 19.671], [2.104, 1.167, 23.235], [3.891, 3.878, 20.081], [2.102, 4.942, 21.85], [4.212, 0.354, 16.984], [3.575, 8.549, 17.731], [7.322, 7.685, 17.202], [7.354, 0.017, 23.67], [9.105, 6.408, 23.244], [0.354, 7.704, 23.62], [5.605, 6.411, 23.246], [3.555, 6.421, 19.595], [7.349, 7.702, 23.622], [8.96, 8.298, 18.294], [5.76, 1.078, 15.065], [5.641, 8.527, 13.276], [2.142, 9.996, 13.538], [9.899, 7.346, 14.726], [3.095, 8.973, 14.686], [8.715, 4.571, 11.77], [8.273, 6.042, 16.566], [3.755, 3.838, 16.689], [1.062, 8.614, 17.31], [0.429, 2.919, 16.067], [1.414, 0.374, 14.961], [7.313, 3.548, 15.047], [2.904, 6.351, 14.816], [9.006, 0.451, 14.51], [5.235, 4.856, 15.483]]}, "run_times": ["melt and quench of 2 cells with the learned potential PET-MAD, 64 runs (159 atoms): 2,963 to 5,869 s each on 4 vCPUs (AMD EPYC, Intel Xeon).", "r²SCAN relaxation, 126 runs (159 atoms): 98 to 1,283 s each on 16 vCPUs (AMD EPYC, Intel Xeon).", "HSE06 single point, 4 runs (159 atoms): 597 to 708 s each on 16 vCPUs (AMD EPYC)."]}